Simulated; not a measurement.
{"formula": "GaSe", "space_group": "P6_3mc", "property": "point defect", "of": {"defect": "Sb on Se's site", "site": ["Se", "2b", "1/3", "2/3", 0.6116]}, "method": {"name": "DD-RSH-CAM supercell at one k-point, with the atoms held where r²SCAN+rVV10 left them after a search in PBEsol, and corrected for its size", "program": "VASP 6.6.1, with our DFT code for the band gap and the permittivities, and pydefect 0.10.1 for the correction", "known_error": "Four deep acceptors' levels were 0.4 to 1.2 eV deeper than measured."}, "notes": ["The exact exchange is cut off at 9.5 Å, the radius of a sphere of the supercell's volume, but the nearest images lie only 11.3 Å apart. A bond's or an ion's electrons spread over an Å or two, so they partly exchange with their own copies, which lowers the valence band, and can put a level in DD-RSH-CAM too high in the gap by perhaps 0.2 eV.", "The remaining notes are on the crystal's structure and ground state.", "The gap in r²SCAN+rVV10 is typically 20 to 30% too narrow, by our tests."], "caution": "Some of these results are doubtful; see the notes after them.", "values": {"stable_charges": null, "transition_levels": null}, "structure": {"cell": {"a": 3.755, "c": 32.175}, "sites": [["Ga", "2a", 0, 0, 0], ["Ga", "2a", 0, 0, 0.0756], ["Ga", "2b", "1/3", "2/3", 0.2496], ["Ga", "2b", "1/3", "2/3", 0.3252], ["Se", "2a", 0, 0, 0.2137], ["Se", "2a", 0, 0, 0.3612], ["Se", "2b", "1/3", "2/3", 0.464], ["Se", "2b", "1/3", "2/3", 0.6116]], "relaxed_in": "r²SCAN+rVV10", "starting_structure": "a measured one from the Crystallography Open Database"}, "ground_state": {"method": "r²SCAN+rVV10", "program": "our DFT code", "energy_above_hull_meV_per_atom": 0, "magnetic_order": "none"}, "notes_on_the_results": {"notes": ["Charges from +1 to −1 were calculated, in a supercell of 144 atoms whose images lie 11.3 Å apart. There, at one mean-value k-point, away from Γ, VASP relaxed ten defect structures with PBEsol, and then, with r²SCAN+rVV10, the best at each charge that the defect held. A relaxation stops, often at its first step in the second functional, once it is predicted to gain under 4 meV more in the first or 8 meV in the second, and that gain is counted. One that runs out of steps may have up to 50 meV left. The size correction (after Kumagai and Oba) uses a static permittivity taken as 6.0 to 10.3 by axis. In our DFT code's perturbation theory with r²SCAN a polar vibration is too near zero in frequency to fix the permittivity, and that vibration is taken as real and very soft. Of three sites it is on the one that is lowest at a charge of −1, by 0.03 and 0.04 eV in PBEsol. Its other charges were started only there, and on another site its levels may differ. Of the four sites that Se has, only three were calculated.", "VASP then ran DD-RSH-CAM on three of the defect's structures and on the perfect cell, with the atoms held. Those are the states that were stable in r²SCAN or might become so, and the hybrid hasn't tested any other charge. The valence-band top is the perfect cell's highest level, moved by r²SCAN's step from its k-point to the true top, and the gap of 2.2 eV is DD-RSH-CAM's by our DFT code. DD-RSH-CAM's share of exact exchange falls from 100% at short range to 15% at long range, which is the inverse of the crystal's electronic permittivity, and is half way between at 0.4 Å.", "Its levels in DD-RSH-CAM aren't settled, since the exact exchange reaches too far for a supercell of this shape.", "Counting from the valence-band top, the study from r²SCAN+rVV10's energies, in HSE06's gap of 1.9 eV, has (0/−1) at 0.13 eV. That puts (0/−1) 1.73 eV below HSE06's conduction-band bottom.", "These further numbers aren't settled. By DD-RSH-CAM's own states, at +1, 0 and −1, (+1/0) lies 0.27 eV above the valence-band top, and (0/−1) lies 0.55 eV above the valence-band top. The energy of so spread a hole depends on the cell. At its one k-point, the perfect crystal's highest filled level lies 0.23 eV below the valence-band top, and the hole gains up to 0.17 eV by exchange with itself."]}, "run_times": {"this_property": ["Our DFT code, r²SCAN DFPT permittivity and Born charges with their ground state (16 atoms, 64 k-points, 288-point k-mesh for the density and further k-points of its own for the field's response): 2.4 min on 16 vCPUs (AMD EPYC).", "Our DFT code, RPA@r²SCAN dielectric matrix at one q-point with its ground state (16 atoms, 4 k-points, 1,639 empty bands, 150 eV screening cutoff): 2.0 min on 16 vCPUs (Intel Xeon).", "Our DFT code, DD-RSH-CAM single point (16 atoms, 49 k-points): 1.8 min on 16 vCPUs (Intel Xeon).", "Our DFT code, DD-RSH-CAM's screened stand-in single point with band energies (16 atoms, 49 k-points, bands at 3 k-points): 2.8 min on 16 vCPUs (Intel Xeon).", "Our DFT code, r²SCAN single point, 2 runs (16 atoms): 11 s (36 k-points) and 18 s (200 k-points) on 4 vCPUs (AMD EPYC).", "Our DFT code, r²SCAN single point with band energies, 2 runs (16 atoms, 36 k-points): 21 s (bands at 42 k-points) and 29 s (bands at 3 k-points) on 4 vCPUs.", "Our DFT code, HSE06 single point with band energies (16 atoms, 49 k-points, bands at 3 k-points): 3.7 min on 16 vCPUs (Intel Xeon).", "Our DFT code, r²SCAN single point with band energies (16 atoms, 64 k-points, bands at 4 k-points): 18 s on 4 vCPUs (Intel Xeon 6975P-C).", "Our DFT code, r²SCAN DFPT Γ-point phonons, permittivity and Born charges with their ground state (16 atoms, 64 k-points, 288-point k-mesh for the density and further k-points of its own for the field's response): 3.0 min on 16 vCPUs (AMD EPYC).", "pydefect, finite-size charge corrections, 12 runs: 3 to 4 s each on 4 vCPUs, summing to 44 s.", "Its runs, timed or not, include those on the perfect crystal, and the semilocal search for the defect's structures."]}}